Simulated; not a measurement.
{"formula": "MnZnGa", "space_group": "Cmcm", "property": "relaxed structure and formation energy", "method": {"name": "r²SCAN", "program": "dft", "known_error": "On magnetic metals in our tests, it missed measured formation enthalpies by 0.08 eV per atom and volumes by 2% on average. Its competing phases and elements may have used any of our builds. Put on one zero, their energies agreed within 0.13 meV per atom in nine of ten, but about one magnetic run in fifty ended in another state."}, "notes": ["A learned potential took the relaxation's first steps, and DFT finished it. No distortion of lower symmetry was looked for, except any that an order of spins or orbitals brings, so the crystal may be unstable against one.", "The hull is built from a list of measured and predicted phases of these elements, in the same method. Most of those were relaxed by a learned potential and then loosely by DFT, which in a few left the potential's cell as it was.", "In our tests the cohesive energies of 22 transition metals missed by 0.4 eV per atom on average, and a compound carries its elements' errors in proportion.", "The states at the Fermi level are averaged over about 0.1 eV.", "The formation energy is relative to antiferromagnetic δ-Mn (lower in r²SCAN than its usual form), hcp Zn and α-Ga.", "Our list of phases has no other structure of this formula, so none was compared.", "A non-collinear magnetic order, of which none was calculated, may be lower.", "r²SCAN can give a metal moments that are too large, or that the real one lacks, and can choose the wrong order.", "r²SCAN's large moments on Mn made several metals' volumes over 5% too large in our tests."], "caution": "Some of these results are doubtful; see the notes after them.", "structure": {"cell": {"a": 3.92, "b": 11.363, "c": 3.9}, "sites": [["Mn", "4c", 0, 0.2484, 0.25], ["Zn", "4c", 0, 0.9145, 0.25], ["Ga", "4c", 0, 0.5916, 0.25]], "relaxed_in": "r²SCAN", "before_relaxation": {"source": "a calculated one from the Alexandria database", "space_group": "Cmcm", "cell": {"a": 3.905, "b": 11.267, "c": 3.894}, "sites": [["Mn", "4c", 0, 0.2478, 0.25], ["Zn", "4c", 0, 0.9111, 0.25], ["Ga", "4c", 0, 0.5982, 0.25]]}}, "values": {"formation_energy_eV_per_atom": -0.087, "energy_above_hull_meV_per_atom": 76, "cohesive_energy_eV_per_atom": 2.6, "band_gap_eV": 0.0, "states_at_fermi_level_per_eV_per_atom": 0.31, "unenhanced_sommerfeld_coefficient_mJ_per_K2_per_mol_of_atoms": 0.73, "density_g_per_cm3": 7.27, "volume_Å3_per_atom": 14.47, "magnetic_order": "antiferromagnetic", "kind_of_order_is_decided_in_this_method": true, "net_moment_μB_per_formula_unit": 0.0, "dimensions_of_bonding": 3, "is_polar": false, "nearest_neighbours_Å": {"Mn–Ga": 2.65, "Mn–Zn": 2.69}, "neighbours": {"Mn": "4 Ga (2 at 2.65 and 2 at 2.67 Å), 4 Zn (2 at 2.69 and 2 at 2.72 Å) and 4 Mn at 2.76 Å [cuboctahedron]", "Zn": "4 Mn (2 at 2.69 and 2 at 2.72 Å), 2 Zn at 2.75 Å and 6 Ga (4 at 2.77 and 2 at 2.81 Å) [cuboctahedron]", "Ga": "4 Mn (2 at 2.65 and 2 at 2.67 Å), 6 Zn (4 at 2.77 and 2 at 2.81 Å) and 2 Ga at 2.85 Å [cuboctahedron]"}, "lowest_mixture_of_other_formulas": [{"formula": "MnZn2Ga", "space_group": "P4/mmm", "share_of_atoms": 0.667, "formation_energy_eV_per_atom": -0.127, "structure_is_from": "Alexandria"}, {"formula": "MnGa", "space_group": "P4/mmm", "share_of_atoms": 0.333, "formation_energy_eV_per_atom": -0.236, "structure_is_from": "the Materials Project"}], "energy_above_that_mixture_meV_per_atom": 76}, "notes_on_the_results": {"notes": ["In its magnetic order, a distortion strains the crystal by up to 0.4% and shifts atoms by up to 0.04 Å, which is averaged out in the structure that is given."]}, "run_times": {"relaxation_and_ground_state": ["The learned potential PET-OMat, first guess at the structure, which DFT may not use (6 atoms): 7 s on 4 vCPUs (AMD EPYC).", "r²SCAN single point, 8 runs (6 atoms, spin-polarised): from 8 s (120 k-points) to 27 s (972 k-points) on 4 vCPUs (Intel Xeon), summing to 2.5 min.", "r²SCAN single point, 10 runs (12 atoms, spin-polarised): from 6 s (270 k-points, light settings) to 26 s (540 k-points) on 16 vCPUs (Intel Xeon), summing to 2.3 min.", "r²SCAN relaxation, 7 runs (spin-polarised): from 13 s (6 atoms, 972 k-points, 4 steps) to 31 s (12 atoms, 540 k-points, 4 steps) on 16 vCPUs, summing to 2.5 min.", "r²SCAN single point with band energies (12 atoms, 540 k-points, bands at 314 k-points, spin-polarised): 40 s on 16 vCPUs (Intel Xeon).", "Together these used 97 vCPU-minutes."]}}